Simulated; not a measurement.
{"formula": "Ag3NbTe2Se2", "space_group": "Cmm2", "property": "dielectric response", "method": {"name": "r²SCAN perturbation theory for the field, and r²SCAN+rVV10 finite displacements for the vibrations, at 0 K", "program": "dft", "known_error": "In our tests against measurements, in r²SCAN, electronic permittivities over 5, in transition metals' compounds, were typically 16% too high (12 crystals), and static ones under 20 in those compounds were 13% off (10, mostly measured at room temperature)."}, "notes": ["In our tests on crystals that have gaps under 1.5 eV and no Pb or Bi, the electronic permittivity was up to 40% off.", "The indices and the reflectance, at normal incidence, hold well below the gap and above the vibrations, and the polarisability is by Clausius and Mossotti's relation. A single permittivity is a mean over directions, and the single index and the reflectance follow from the mean electronic permittivity. The principal indices are listed lowest first, and the birefringence is their spread.", "Tensors have x along a and y in the plane of a and b, and a Born tensor is that of the atom at its site's listed position, with a row for each direction of the field. An element's sites are numbered in the structure's order.", "The listed frequencies are harmonic, at Γ and transverse, with each degenerate set given once. Stability away from Γ wasn't calculated.", "The static permittivity is for a cell that keeps its shape, so it leaves out any part from a piezoelectric strain.", "The values leave out spin–orbit coupling.", "The remaining notes are on the crystal's structure and ground state.", "r²SCAN+rVV10 puts Cu's and Ag's filled d levels too high, so such a compound's gap is typically 0.6 to 1.1 eV too narrow, and can close."], "values": {"static_permittivity": 6.83, "electronic_permittivity": 6.4, "ionic_permittivity": 0.44, "refractive_index": 2.53, "principal_refractive_indices": [2.491, 2.528, 2.567], "birefringence": 0.076, "reflectance_below_the_gap": 0.188, "electronic_polarisability_Å3_per_formula_unit": 37.0, "static_permittivity_tensor": [[6.99, 0, 0], [0, 6.89, 0], [0, 0, 6.62]], "electronic_permittivity_tensor": [[6.59, 0, 0], [0, 6.39, 0], [0, 0, 6.2]], "born_charges_e": [{"site": "Ag1", "mean": 0.39, "tensor": [[0.39, 0, 0], [0, 0.37, 0], [0, 0, 0.41]]}, {"site": "Ag2", "mean": 0.39, "tensor": [[0.37, -0.02, 0], [0.04, 0.42, 0], [0, 0, 0.38]]}, {"site": "Nb", "mean": 1.44, "tensor": [[1.38, 0, 0], [0, 1.51, 0], [0, 0, 1.43]]}, {"site": "Te", "mean": -0.51, "tensor": [[-1.07, 0, 0.78], [0, 0, 0], [0.77, 0, -0.45]]}, {"site": "Se", "mean": -0.79, "tensor": [[-0.18, 0, 0], [0, -1.35, -0.81], [0, -0.79, -0.85]]}], "infrared_active_frequencies_cm-1": [35, 37, 89, 95, 100, 109, 114, 118, 143, 151, 152, 168, 174, 175, 186, 235, 270, 284], "permittivity_that_each_adds": [0.01, 0.0, 0.06, 0.06, 0.07, 0.03, 0.02, 0.01, 0.0, 0.0, 0.0, 0.0, 0.0, 0.0, 0.0, 0.05, 0.06, 0.06], "other_optical_frequencies_cm-1": [36, 141, 167], "highest_polar_longitudinal_frequency_cm-1": 288}, "structure": {"cell": {"a": 8.57, "b": 9.068, "c": 6.213}, "sites": [["Ag", "2a", 0, 0, 0], ["Ag", "4c", 0.25, 0.25, 0.4936], ["Nb", "2a", 0, 0, 0.499], ["Te", "4d", 0.2607, 0, 0.2481], ["Se", "4e", 0, 0.2218, 0.7291]], "relaxed_in": "r²SCAN+rVV10", "starting_structure": "a calculated one, made by putting other elements into a structure from the Materials Project or the Crystallography Open Database and relaxing it with the learned potential PET-OMat"}, "ground_state": {"method": "r²SCAN+rVV10", "program": "dft", "energy_above_hull_meV_per_atom": 75, "magnetic_order": "none"}, "notes_on_the_results": {"notes": ["Of the 0.44 that the ions add to the mean permittivity, 0.07 comes from the vibration at 100 cm⁻¹ (kinetic energy 65% Ag and 26% Se), 0.06 from that at 284 cm⁻¹ (58% Nb and 39% Se) and 0.06 from that at 95 cm⁻¹ (57% Ag and 31% Te). The polar vibrations' mean frequency, weighted by what each adds and taken over inverse squares, is 122 cm⁻¹. That leaves out those under 89 cm⁻¹, which together add only 0.01.", "The lowest optical vibration's kinetic energy is 58% Ag and 35% Te, and the highest one's 58% Nb and 39% Se."]}, "run_times": {"this_property": ["r²SCAN+rVV10 finite-difference Γ-point phonons with their ground state (8 atoms, 72 k-points): 57 s on 16 vCPUs (AMD EPYC).", "r²SCAN DFPT permittivity and Born charges with their ground state (8 atoms, 72 k-points, further k-points of its own for the field's response): 80 s on 4 vCPUs (Intel Xeon Platinum 8488C).", "Together these used 21 vCPU-minutes."]}}